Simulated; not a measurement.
{"property": "capture of carriers at a defect's level", "host": "monoclinic HfO₂", "formula": "HfO2", "space_group": "P2_1/c", "defect": "In on a site of Hf next to an interstitial H", "symbol": "In_Hf–H_i", "level": "(-1/-2)", "method": "Every value is calculated by DFT, and not measured, in our plane-wave PAW DFT code. Each is under its method's name: the screened hybrid HSE06; DD-r²SCAN, which is r²SCAN with a share of 1/ε∞ = 0.22 of unscreened exact exchange; the middle-range hybrid HISS; or plain r²SCAN, whose gap is too narrow. The cell has 144 sites, on r²SCAN's lattice, with one mean-value k-point and smooth cutoffs centred on 510 eV (HSE06 and HISS) and 540 eV (DD-r²SCAN and r²SCAN). Each charge's start came from a search of many sites, shapes and spins in r²SCAN and HSE06, on an earlier build. HSE06 relaxed those starts. To find two states that a downhill path joins, one charge's structure is then given the other charge and relaxed. Each method relaxed both states at those spins, and followed each along the line through the minima, with closed shells kept unpolarised. Lower electronic states were searched for at both minima's structures, and not at the other points. The points take a looser SCF tolerance than the default, which moved a test's energy by under 0.2 meV. Where the carrier leaves its orbital on the defect, the difference of the two curves is extended as a straight line. Levels have Kumagai and Oba's correction (Phys. Rev. B 89, 195205), and count from that method's own band edges. The ions beyond the cell are added, as a second vibration that a point charge displaces, to the relaxation energies, Huang–Rhys factors, light, barriers and cross-sections. Cross-sections follow Alkauskas, Yan and Van de Walle (Phys. Rev. B 90, 075202), on each method's anharmonic curves. All take HSE06's electron–phonon coupling with the bands within 26 meV of the edge, uncorrected for the cell's charge, and a point charge's Sommerfeld factor at HSE06's harmonic mean mass. That analysis is by our own code. There is no spin–orbit coupling, dispersion term, vibrational entropy or narrowing of the gap by vibrations.", "lab_check": {"result": "This kind missed most of the marks that were set before it was compared with measurements. Only its levels passed. The figures are HSE06's, mostly for Si, Ge and GaN, and no gate oxide or silicon nitride was checked.", "levels": "Passed in HSE06 and DD-r²SCAN, and missed in the other two. 55 of 57 were found, and missed by 0.13 eV on average (10% of the gap), and by up to 0.67. DD-r²SCAN's missed by 0.13, HISS's by 0.18 and r²SCAN's by 0.28. Differences within a host missed by 0.14 eV, which is 90% of their mean size, though those over 0.2 eV had the right sign in 93% of pairs. The only three in oxides (Ga₂O₃ and ZnO) were all about 0.4 eV too shallow (34 to 71% of their depth). HSE06's gaps of GaN and AlN are 8% too narrow, and the other hybrids' 5 to 16% too wide. Oxides' gaps may be further off.", "relaxation_energies": "Missed. 20 were too large by 0.17 eV on average (53% of the measured mean), as an offset and not a factor, and the other hybrids' were larger still. In GaN about 0.07 eV of that comes from how the measured ones are defined. Changes within a host were good to 28%, and those over 0.1 eV had the right sign in 96% of pairs. Ten phonon energies were 37% too low, largely as they leave out the ions beyond the cell.", "light": "Missed. All 16 energies were too low, by 0.45 eV on average (17%; DD-r²SCAN's missed by 12% and HISS's by 11%) and by up to 1.3 in ZnO, though changes over 0.2 eV within a host all had the right sign. Ten widths in GaN were within 11% on average, but their order was unreliable.", "cross_sections": "Missed badly. 30 of 44 got a value. The 16 that release under three times their relaxation energy were off by a median factor of 10, and by up to 10⁵. The other 14 were off by a median factor of about 6,000, and by up to 10¹⁰ or more, nearly all too low, as were all 7 at attractive centres.", "barriers": "Missed. The cross-sections' own had a value for only 11, which missed by 0.02 eV on average, or as much as their size. Of the 16 classical barriers on the curves, 8 were under 0.1 eV, and the rest were 0.12 to 2.3 eV. So a high barrier or a small cross-section here doesn't show that the real capture is slow."}, "known_error": "A random sample, of 69 levels of 25 defects, was repeated in HSE06 in a cell about twice as large, at one k-point. In gaps over 2 eV the levels moved by 0.3% of the gap on average, the relaxation energies by 1.5% of their mean and the barriers by 5% of theirs. In narrower gaps those were 1.3%, 7% and 27%, the last mostly in a few cases. Cross-sections typically moved under twofold, but at worst by over 10⁵ (in Ge). By the later, fuller set of those repeats, about one in nine distances between the minima, and one in seven Huang–Rhys factors, moved by 10% or more. Searching 26 crossings in all coordinates changed their barriers by about 20% of their mean, and lowered 5 by over 0.1 eV. In a small cell, VASP's HSE06 repeated 172 sums of the two relaxation energies to 0.3% of their mean in the wider gaps, and to 0.5% in the narrower. In one more it ended in another electronic state, and was 55% higher. A barrier that rests on an extended curve is rough. Searching 61 defects again, with three times the random moves, found a lower state at 7 of their 183 stable charges (4%).", "definitions": "Q is the mass-weighted distance along the straight line from the higher charge's minimum (x = 0) to the lower's (x = 1). A charge's relaxation energy is its energy at the other's structure above its own minimum. Its phonon energy is from the cell's curvature along Q about that minimum, and its Huang–Rhys factor counts the phonons in its relaxation. A barrier on the curves is the least classical energy at which the two states meet, with the carrier at its band's edge. Tunnelling or a crossing off the line can make a real activation energy far lower, and a repulsive centre's field adds to it. Marcus's is (released − λ)²/4λ, for the mean relaxation energy λ, where the two are within twofold. A capture is inverted if it releases more than the final charge's relaxation energy. Light's energies are vertical ones, between the level and that band's edge. They're given where they lie in the gap and both charges keep the carrier on the defect, and don't show that it glows. A width is at half height, for a Gaussian. It takes one vibration along the line for all those in the cell, and so is narrower than they would give wherever soft and stiff ones both take part. A cross-section is for direct capture by many phonons alone, into one final structure, and is the coefficient over √(3kT/m), with the density-of-states mass. It leaves out capture through excited or hydrogen-like states, other vibrations, Auger capture and light, so a real one can be far larger. The carrier is taken to be in its band, though many oxides trap holes by themselves. A host's atom between the sites, with an empty site beside it, has sometimes just swung aside by about 1 Å, with its bonds whole. A small v is a vacancy.", "notes_with_values_in_HSE06_unless_they_name_another_method": ["In this host HSE06 traps a hole with no defect, about 0.11 eV from its band's edge. So a defect binds one only by as much as its level is deeper than that.", "Some of these results are doubtful; see the notes after them."], "band_gap_eV": {"HSE06": 5.72, "DD-r²SCAN": 6.58, "HISS": 6.58, "r²SCAN": 4.59}, "level_above_valence_band_eV": {"HSE06": 2.89, "DD-r²SCAN": 3.39, "HISS": 3.49, "r²SCAN": 2.19}, "distance_between_the_minima_u½Å": {"HSE06": 3.66, "DD-r²SCAN": 3.67, "HISS": 3.71, "r²SCAN": 3.64}, "longest_move_of_an_atom_Å": {"HSE06": 0.52, "DD-r²SCAN": 0.53, "HISS": 0.57, "r²SCAN": 0.51}, "part_of_each_relaxation_energy_from_ions_beyond_the_cell_eV": 0.28, "states": [{"charge": -1, "net_spin_μB": 1, "structure_in_HSE06": "One H lies between the sites, with 1 O at 1.64 Å. One In lies on a 7-fold site of Hf, with 7 O at 2.10 to 2.39 Å. Those two atoms are 3.19 Å apart.", "relaxation_energy_eV": {"HSE06": 1.66, "DD-r²SCAN": 1.77, "HISS": 1.87, "r²SCAN": 1.51}, "phonon_energy_meV": {"HSE06": 29, "DD-r²SCAN": 30, "HISS": 31, "r²SCAN": 28}, "Huang_Rhys_factor": {"HSE06": 51.0, "DD-r²SCAN": 53.0, "HISS": 55.0, "r²SCAN": 47.0}}, {"charge": -2, "net_spin_μB": 0, "structure_in_HSE06": "One H lies between the sites, with 3 Hf at 1.99 to 2.37 Å and 4 O at 2.14 to 2.29 Å. One In lies on a 7-fold site of Hf, with 7 O at 2.09 to 2.39 Å. Those two atoms are 3.14 Å apart.", "relaxation_energy_eV": {"HSE06": 2.23, "DD-r²SCAN": 2.26, "HISS": 2.31, "r²SCAN": 2.07}, "phonon_energy_meV": {"HSE06": 38, "DD-r²SCAN": 39, "HISS": 40, "r²SCAN": 37}, "Huang_Rhys_factor": {"HSE06": 55.0, "DD-r²SCAN": 55.0, "HISS": 55.0, "r²SCAN": 51.0}}], "electron_capture": {"reaction": "In_Hf–H_i(-1) + e⁻ → In_Hf–H_i(-2)", "centre": "repulsive", "energy_released_eV": {"HSE06": 2.83, "DD-r²SCAN": 3.19, "HISS": 3.09, "r²SCAN": 2.4}, "barrier_rests_on_an_extended_curve_in": "HSE06 and r²SCAN", "barrier_on_the_curves_eV": {"HSE06": 0.04, "HISS": 0.09, "r²SCAN": 0.01}, "Marcus's_barrier_eV": {"HSE06": 0.1, "DD-r²SCAN": 0.17, "HISS": 0.12, "r²SCAN": 0.05}, "emitted_light_eV": {"HSE06": 0.61, "DD-r²SCAN": 0.93, "HISS": 0.77, "r²SCAN": 0.33}, "its_width_at_0_K_eV": {"DD-r²SCAN": 0.66}, "absorbed_light_that_frees_the_carrier_eV": {"HSE06": 4.49, "DD-r²SCAN": 4.95, "HISS": 4.95, "r²SCAN": 3.91}, "direct_multiphonon_cross_section_at_300_K_cm²": {"HSE06": 1.2e-18, "DD-r²SCAN": 1.5e-19, "HISS": 3.9e-19, "r²SCAN": 2.5e-18}, "its_range_among_the_hybrids_in_decades": 0.9, "in_HSE06": {"coupling_eV_per_u½Å": 0.0038, "coupling_taken_at": "In_Hf–H_i(-2)", "Sommerfeld_factor_at_300_K": 0.009, "coefficient_at_300_K_cm³_per_s": 1.1e-11, "cross_section_cm²": {"150 K": 2e-19, "450 K": 2.6e-18}, "its_activation_energy_near_300_K_eV": 0.06}}, "hole_capture": {"reaction": "In_Hf–H_i(-2) + h⁺ → In_Hf–H_i(-1)", "centre": "attractive", "energy_released_eV": {"HSE06": 2.89, "DD-r²SCAN": 3.39, "HISS": 3.49, "r²SCAN": 2.19}, "barrier_rests_on_an_extended_curve_in": "r²SCAN", "Marcus's_barrier_eV": {"HSE06": 0.12, "DD-r²SCAN": 0.24, "HISS": 0.23, "r²SCAN": 0.02}, "emitted_light_eV": {"HSE06": 1.23, "DD-r²SCAN": 1.63, "HISS": 1.62, "r²SCAN": 0.68}, "its_width_at_0_K_eV": {"HSE06": 0.55, "DD-r²SCAN": 0.57, "HISS": 0.59, "r²SCAN": 0.51}, "absorbed_light_that_frees_the_carrier_eV": {"HSE06": 5.11, "DD-r²SCAN": 5.65, "HISS": 5.8, "r²SCAN": 4.25}, "doubts_on_the_cross_section": "With the coupling at In_Hf–H_i(-2) instead, HSE06 gives 1.3e-18 cm². An attractive centre often captures much faster through its hydrogen-like states. A value over 1.4e-14 cm² passes what s-wave scattering allows at 300 K, so it only shows that the capture is very fast.", "direct_multiphonon_cross_section_at_300_K_cm²": {"HSE06": 2.2e-16, "DD-r²SCAN": 9.8e-19, "HISS": 2.3e-18, "r²SCAN": 8.2e-14}, "its_range_among_the_hybrids_in_decades": 2.4, "in_HSE06": {"coupling_eV_per_u½Å": 0.034, "coupling_taken_at": "In_Hf–H_i(-1)", "Sommerfeld_factor_at_300_K": 30.0, "coefficient_at_300_K_cm³_per_s": 1.5e-09, "cross_section_cm²": {"150 K": 1.2e-16, "450 K": 5.9e-16}, "its_activation_energy_near_300_K_eV": 0.05}}, "agreement_between_methods": {"the_level_lies": {"in the gap's upper half": "HSE06, DD-r²SCAN and HISS", "in the gap's lower half": "r²SCAN"}, "the_lower_barrier_on_the_curves_is": {"the electron's": "HSE06, DD-r²SCAN, HISS and r²SCAN"}, "the_electron's_capture_is": {"inverted": "HSE06, DD-r²SCAN, HISS and r²SCAN"}, "the_hole's_capture_is": {"inverted": "HSE06, DD-r²SCAN, HISS and r²SCAN"}, "range_of_λ_among_the_hybrids_as_percent_of_its_mean": 7}, "atoms_in_HSE06": {"orbital_that_takes_the_carrier": "By Löwdin's projections at x = 0.4 and one k-point, which can make like atoms differ, it has 36% on H1 (mostly s), 18% on O1 (mostly p), 13% on Hf1 (mostly d) and 5% on Hf2 (mostly d), and 2% on the half of the atoms that is furthest from the defect.", "bonds_and_near_distances_that_change_most_Å_from_-1_to_-2": ["Hf3–H1 2.914 → 2.374", "H1–O1 1.64 → 2.16", "Hf2–H1 2.361 → 1.986", "O13–Hf2 2.228 → 2.369", "Hf1–H1 2.175 → 2.048", "Hf4–O11 2.197 → 2.075", "O12–Hf2 2.137 → 2.256"], "columns": "atom | place at x = 0, in Å from the defect's middle | move to x = 1, in Å | moments at x = 0 and 1, in μB | Bader charges likewise", "nearest_atoms": ["H1 | 0.01 0.01 1.59 | -0.50 -0.14 -0.09 | 0.33 0.00 | -0.05 -0.53", "In1 | -0.01 -0.01 -1.59 | 0.02 -0.02 -0.01 | 0.01 0.00 | 2.05 2.05", "O1 | 0.78 -0.76 0.37 | 0.20 -0.21 -0.22 | 0.22 0.00 | -1.27 -1.33", "O2 | 1.77 1.05 -1.29 | -0.01 0.02 -0.01 | 0.00 0.00 | -1.34 -1.34", "O3 | 1.13 -1.61 -2.34 | 0.03 0.03 -0.09 | 0.00 0.00 | -1.34 -1.33", "O4 | -0.72 1.43 -3.05 | 0.00 0.00 0.00 | 0.00 0.00 | -1.38 -1.39", "Hf1 | -0.89 -0.06 3.57 | -0.02 -0.01 -0.07 | 0.15 0.00 | 2.71 2.71", "O5 | 0.21 -1.70 3.00 | 0.01 0.00 0.02 | 0.05 0.00 | -1.35 -1.35", "O6 | -1.62 -1.19 -0.58 | 0.00 0.03 -0.01 | 0.00 0.00 | -1.40 -1.40", "O7 | -1.61 1.45 2.22 | -0.03 0.06 0.03 | 0.05 0.00 | -1.40 -1.40", "O8 | -1.16 1.53 -0.38 | 0.02 0.01 -0.01 | 0.00 0.00 | -1.39 -1.39", "O9 | 1.26 1.90 1.28 | -0.03 -0.05 0.01 | 0.02 0.00 | -1.36 -1.37", "Hf2 | -0.49 -2.23 1.03 | 0.05 0.16 0.03 | 0.03 0.00 | 2.77 2.69", "O10 | -1.23 -1.15 -3.30 | 0.00 -0.01 -0.01 | 0.00 0.00 | -1.40 -1.40", "O11 | -2.09 -1.12 2.00 | -0.18 -0.06 0.05 | 0.04 0.00 | -1.41 -1.40", "Hf3 | -2.69 0.37 0.57 | 0.06 -0.02 0.04 | 0.01 0.00 | 2.77 2.75", "O12 | -1.11 -3.69 -0.39 | -0.01 0.03 0.00 | 0.00 0.00 | -1.41 -1.41", "O13 | -1.57 -3.78 2.21 | -0.01 -0.01 0.02 | 0.00 0.00 | -1.41 -1.41", "Hf4 | -3.13 -2.65 3.19 | -0.01 -0.02 0.02 | 0.00 0.00 | 2.77 2.76"]}, "curves_in_HSE06": {"columns": "x | Q in u½Å | the cell's energy in eV above its own minimum, of In_Hf–H_i(-1) | of In_Hf–H_i(-2). Brackets mark a point that the curve leaves out, as one charge's electrons are changing their state there or before it, and a dash one that wasn't obtained.", "points": ["-1.46 | -5.35 | 2.575 | –", "-1.06 | -3.89 | 1.395 | –", "-0.69 | -2.51 | 0.592 | (3.951)", "-0.32 | -1.18 | 0.133 | (2.993)", "0.00 | 0.00 | 0.000 | 1.942", "0.20 | 0.73 | 0.054 | 1.311", "0.40 | 1.46 | 0.218 | 0.767", "0.60 | 2.19 | 0.493 | 0.352", "0.80 | 2.92 | 0.880 | 0.090", "1.00 | 3.66 | 1.373 | 0.000", "1.25 | 4.57 | 2.133 | 0.146", "1.51 | 5.51 | 3.047 | 0.604", "1.77 | 6.46 | (3.957) | 1.403", "2.04 | 7.46 | – | 2.606"]}, "host_crystal": {"primitive_cell_Å": ["5.1136 0.0000 -0.0068", "0.0000 5.1816 0.0000", "-0.8647 0.0000 5.2237"], "supercell_matrix": [[-1, 2, -1], [1, 2, 1], [2, -1, -1]], "nearest_image_Å": 12.4, "means_over_directions_in_r²SCAN": {"optical_permittivity": 4.55, "static_permittivity": 17.6, "mean_longitudinal_optical_phonon_meV": 83}, "masses_of_one_band_and_valley_in_HSE06": {"electron": {"density_of_states": 1.6, "harmonic_mean": 1.3}, "hole": {"density_of_states": 3.1, "harmonic_mean": 2.7}}}, "notes_on_the_results": {"notes_with_values_in_HSE06_unless_they_name_another_method": ["This In_Hf–H_i(-1) lies 0.25 eV above the lowest that was found at that charge, and so is metastable. The level between the two charges' lowest states is at 3.13 eV from the valence band's edge.", "In_Hf–H_i(-1) is never the lowest charge (a negative U), by at least 1.24 eV: 0 and -2 are equal at 4.37 eV from the valence band's edge.", "In the search for starts this pair at -2 lay above its separated parts at every Fermi level, so there it isn't bound, and would last only while they can't move."]}, "run_times": ["HSE06 relaxation and search for lower electronic states in our DFT code, 4 runs (145 atoms): 34 to 42 s each on one H100.", "HSE06 in our DFT code: both charges' relaxations, the points of both curves, and the searches for lower electronic states (145 atoms): 228 s on one H100.", "HSE06 relaxation of the perfect supercell, and band edges in the primitive cell, in our DFT code (144 atoms): 19 s on one H200.", "HSE06 electron–phonon couplings with the band edges in our DFT code (145 atoms): 157 s on one H100.", "DD-r²SCAN in our DFT code: both charges' relaxations, the points of both curves, and the searches for lower electronic states (145 atoms): 302 s on one H100.", "DD-r²SCAN relaxation of the perfect supercell, and band edges in the primitive cell, in our DFT code (144 atoms): 17 s on one H200.", "HISS in our DFT code: both charges' relaxations, the points of both curves, and the searches for lower electronic states (145 atoms): 420 s on one H100.", "HISS relaxation of the perfect supercell, and band edges in the primitive cell, in our DFT code (144 atoms): 49 s on one H200.", "r²SCAN in our DFT code: both charges' relaxations, the points of both curves, and the searches for lower electronic states (145 atoms): 1,453 s on 32 vCPUs (AMD EPYC 9755).", "r²SCAN relaxation of the perfect supercell, and band edges in the primitive cell, in our DFT code (144 atoms): 20 s on 32 vCPUs (AMD EPYC)."]}